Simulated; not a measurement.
{"formula": "FeCo", "space_group": "Pm-3m", "property": "dilute substitutional solute", "of": {"solute": "Sn"}, "method": {"name": "r²SCAN supercell, relaxed in a fixed cell and corrected for its strain", "program": "dft", "known_error": "In pure non-magnetic metals, plain r²SCAN missed 22 measured heats of solution by 0.13 eV on average and up to 0.5, 32 changes of volume by 0.6 Å³ and up to 3.8, with transition metals' the worst, and 18 bindings with a vacancy by 0.07 eV and up to 0.2, and all three heats at saturation were 0.3 to 0.7 eV too high; no compound was checked; no magnet was checked in this functional."}, "notes": ["One atom of Sn took the place of one of Fe or Co in a ferromagnetic supercell of 64 atoms that repeats every 9.8 Å, and the atoms were relaxed in the fixed cell. Each of two unlike sites was calculated.", "No site between the atoms was calculated. Each relaxation kept its starting symmetry, so a lower form with less would have been missed. Zero-point motion and the entropy of vibrations are left out.", "The remaining notes are on the crystal's structure and ground state.", "r²SCAN can give a metal moments that are too large, or that the real one lacks, and can choose the wrong order."], "caution": "Some of these results are doubtful; see the notes after them.", "values": {"replaces": "Fe", "heat_of_solution_from_its_element_eV": 0.66, "chemical_potential_of_the_replaced_atom_for_that_heat_from_its_element_eV": -0.43, "heat_of_solution_at_saturation_eV": 0.66, "change_of_volume_Å3_per_solute_atom": 7.9}, "structure": {"cell": {"a": 2.838}, "sites": [["Fe", "1a", 0, 0, 0], ["Co", "1b", 0.5, 0.5, 0.5]], "relaxed_in": "r²SCAN", "starting_structure": "a measured one from the Crystallography Open Database"}, "ground_state": {"method": "r²SCAN", "program": "dft", "energy_above_hull_meV_per_atom": 0, "magnetic_order": "ferromagnetic"}, "notes_on_the_results": {"notes": ["Its heat of solution on Fe is 0.66 eV, counted from grey Sn (space group Fd-3m). That is for the growth of the host that favours the solute most, with a chemical potential, counted from the element at 0 K, of −0.43 eV for Fe, in equilibrium with solid Fe₃Co₄ from Alexandria. It would be 2.02 eV on Co, in the growth that favours each. None of the compounds of Sn that were calculated would form first in that growth, so the heat at saturation is the same. The higher that is, the less dissolves. r²SCAN puts grey tin about 0.1 eV too low beside the metal, which raises a heat that is counted from it.", "Relaxing moves the nearest atoms: 8 Co by 0.08 Å outwards on average; 6 Fe by 0.02 Å outwards on average. By the cell's stress and the host's bulk modulus, each atom of Sn would swell the crystal by 7.9 Å³, or 69% of a mean atom's volume. For the fixed cell's strain, 0.03 eV has been taken off its energy there. For so large a misfit, larger cells changed the heats by up to 0.2 eV in our tests. The Sn has next to no moment. It changes the crystal's net moment by −3.75 μB."]}, "run_times": {"this_property": ["Choice of a supercell: 4 s on 16 vCPUs (AMD EPYC).", "r²SCAN single point, 3 runs (2 atoms, 6,912 k-points, spin-polarised): 5 to 9 s each on 4 vCPUs (AMD EPYC), summing to 22 s.", "r²SCAN single point, 2 runs (64 atoms, 6×6×6 k-mesh, spin-polarised): 94 s to 1.7 min each on 16 vCPUs (AMD EPYC).", "r²SCAN relaxation in a fixed cell, 4 runs (64 atoms, 3×3×3 k-mesh, spin-polarised): from 42 s to 46 s (both of those: 5 steps) on 16 vCPUs (AMD EPYC), summing to 2.9 min.", "Together these used 1.7 vCPU-hours.", "Its runs, timed or not, include those on the perfect crystal, but not any shared ones behind its elements' energies and its competing phases."]}}